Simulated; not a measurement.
{"property": "binding of a point defect to a dislocation", "host": "SiC", "host_structure": "4H", "dislocation": "basal 90° Shockley partial", "burgers_vector": "1/3⟨1-100⟩, 1.78 Å long", "line": "⟨11-20⟩", "glide_plane": "(0001)", "core": "Si core", "form": "glide set, with the double-period reconstruction", "defect": "interstitial Li", "series": ["Interstitials at the basal 90° Shockley partial (Si core; double period) in 4H-SiC, by defect", "Interstitial Li at the dislocations of 4H-SiC, by dislocation"], "definition": "The defect's energy in the perfect crystal less that at its best place found at the core, each over the same cell without it, so that a positive value means attraction. The defect is defined by the atoms added and removed, and may take any shape. The main value has the Fermi level at the middle of each method's own gap, and on each side the charge that HSE06 makes stable there, among those found. The cores' own bands keep their filling.", "cell": "A periodic cell of 896 atoms, 12.3 Å long along the line, has two straight dislocations of opposite sign, joined by a ribbon of single Shockley stacking fault. Each lies 19 Å from the nearest other, and the cell was strained to cancel its mean stress, except along the line. The two cores are chemically unlike. One dislocation takes the defect.", "method": "Plane-wave PAW DFT in our DFT code, at 0 K, with no vibrations or spin–orbit coupling. Every run has a cutoff of 330 eV (the middle of its fade, and below the program's default for many elements) and Gaussian smearing of 0.01 eV. r²SCAN relaxed the structures, at its own lattice. The values in HSE06 and a dielectric-dependent r²SCAN hybrid (15.1% exact exchange, which is 1/ε∞ in r²SCAN) are single points on those. Each supercell's energy follows our DFT code's search for lower electronic states, magnetic ones included. The reference is a perfect supercell of 896 atoms with the same length along the line. Forces are under 0.02 eV/Å, at the k-point (¼, ¼, ¼). Charged cells have Kumagai and Oba's correction, with r²SCAN's static permittivity (a mean of 10.0), and the two cells are aligned by the potential at the atoms farthest from the cores. A charge counts only where our own test finds its carriers bound to the defect, and not spread through the cell or along a core. A carrier that only a hybrid's own relaxation would trap is missed.", "search": "At the core the learned potential PET-MAD made 96 relaxations, from unlike hollows and other places and from random leaps. At each charge of the main search another learned potential relaxed 76 starts. In 160 more in all, the interstitial had changed places with a near atom. DFT relaxed 17 structures: the lowest of those, and at other charges its own lowest and some with a bond opened. The perfect crystal was searched likewise, with 6 in DFT.", "known_errors": "This kind of calculation missed its small check against measurements. In Si, r²SCAN binds neutral O 44% and neutral B 90% more strongly than measured, and neutral Au 53% more weakly, though measurements average over sites. A weaker check of sites, mostly against images of nitride alloys, passed with 9 of 10: in eight cases in GaN, AlN and diamond (four from one experiment) r²SCAN puts the solute on the observed side of the core, as its size alone would, and in GaN it picks the dislocation that gathers more Al, but not the one that gathers more Mg. Binding energies in other hosts, and the charge levels, are unchecked. In 15 repeats, a cell with 1.8 times the atoms changed r²SCAN's binding by 0.025 eV (3%) on average, and by up to 0.08 eV (20%) for a charged dopant in GaAs. In 5, a longer line changed it by 0.016 eV (1%) on average. In 29 random cases, two searches from different seeds, one twice as wide and neither with exchanges of atoms, gave main values within 0.05 eV in 25. For a vacancy and an interstitial in SiC they differed by 0.6 and 0.7 eV (19 and 66%). In 6 cases the energy at some charge differed by over 0.1 eV, so the other charges and the levels are less sure. On 67 bindings in 14 semiconductors, r²SCAN in VASP differed by 0.024 eV (2%) on average, and at most by 0.18 eV (43%), for Cu in InP. That leaves out five in which VASP ended in another spin state, and those in which it gave no value. In 58 tests of r²SCAN, PBEsol and RPBE on small cells, these settings gave forces within 0.5% of those at 600 eV with the default cores.", "charge": {"at_the_core": 1, "in_the_perfect_crystal": 1}, "binding_energy_eV": {"r²SCAN": 0.55, "HSE06": 0.52, "dielectric-dependent r²SCAN hybrid": 0.53}, "agreement": "All find attraction. They span 0.03 eV, or 6% of their mean size.", "by_charge": {"+3": {"r²SCAN at the core": "4 C + 5 Si at 2.00–2.48 Å, 0.0 μB, but not stable while the clean core is neutral, so the core itself may hold these carriers", "r²SCAN in the perfect crystal": "leaves holes in a band"}, "+2": {"r²SCAN at the core": "4 C + 5 Si at 2.00–2.48 Å, 1.0 μB, but not stable while the clean core is neutral, so the core itself may hold these carriers", "r²SCAN in the perfect crystal": "not calculated"}, "+1": {"r²SCAN at the core": "4 C + 5 Si at 2.01–2.48 Å, 0.0 μB", "r²SCAN in the perfect crystal": "4 C + 6 Si at 1.89–2.27 Å, 0.0 μB", "binding_eV": {"r²SCAN": 0.55, "HSE06": 0.52}}, "0": {"r²SCAN at the core": "leaves electrons in a band", "r²SCAN in the perfect crystal": "leaves electrons in a band"}, "−1": {"r²SCAN at the core": "leaves electrons in a band", "r²SCAN in the perfect crystal": "leaves electrons in a band"}}, "charge_levels": {"about": "Transitions between the charges that count, in eV above the perfect crystal's valence edge, so with no shallow, hydrogen-like ones. HSE06 has only the charges that r²SCAN makes stable in or near its gap, at the core or in the crystal. The core's are given only within the window in which the clean core stays neutral, as judged by the clean array's bands and by opening a bond to trap two carriers.", "r²SCAN": {"crystal's_gap": 2.61, "in_the_perfect_crystal": "none found", "window": [0.48, 2.4], "at_the_core": "none found", "binding_eV_with_the_Fermi_level_at_the_window's_ends": [0.55, 0.55]}, "HSE06": {"crystal's_gap": 3.14, "in_the_perfect_crystal": "none found", "window": [0.6, 2.91], "at_the_core": "none found", "binding_eV_with_the_Fermi_level_at_the_window's_ends": [0.52, 0.52]}}, "by_place": {"about": "r²SCAN's binding at each unlike place that it relaxed, with the charge +1 there and in the perfect crystal.", "columns": ["x from the core's middle (Å)", "y", "the clean site's volume (% over the crystal's)", "nearest atoms", "binding (eV)"], "rows": [[-1.1, -0.6, 4.8, "4 C + 5 Si at 2.01–2.48 Å", 0.55], [1.2, -0.7, 6.6, "4 C + 4 Si at 2.03–2.32 Å", 0.39], [1.0, -3.3, 7.1, "3 C + 6 Si at 1.96–2.41 Å", 0.07], [-1.6, 1.6, -0.1, "4 C + 5 Si at 1.91–2.35 Å", -0.02]]}, "structures_in_r²SCAN": {"about": "Of the main states. Atoms are given in Å from the guest, with z along the line, and at the core y normal to (0001). The crystal's nearest neighbours are 1.89 Å apart. An interstitial's clean site is the six nearest atoms of the clean cell. A Löwdin charge depends on its basis, and suits only a comparison of the two places.", "clean_core": {"period_ang": 6.16, "in_6.16_ang_of_line": {"rings_of_3_4_5_or_7_atoms": {"5": 4, "7": 8}, "atoms_without_their_four_usual_neighbours": {"Si bonded to 3 C and 1 Si": 4}}, "shortest_and_longest_bonds_ang": {"Si–C": [1.83, 2.04], "Si–Si": [2.33, 2.33]}, "least_and_greatest_bond_angle_deg": [94, 134]}, "at_the_core": {"ang_from_the_core's_middle": 1.3, "side": "away from the extra half-plane (stretched)", "clean_site's_Voronoi_volume_percent_over_the_crystal's": 4.8, "electron's_potential_energy_at_the_clean_site_over_the_far_atoms'_eV": -0.14, "nearest_atoms": "4 C + 5 Si at 2.01–2.48 Å", "host_atoms_that_moved_over_0.3_bonds": 0, "Lowdin_charge_e": 0.78, "moment_added_to_the_cell_muB": 0.0, "charge_correction_eV": 0.07, "atoms": ["Li 0.00 0.00 0.00", "C 0.20 -1.98 0.25", "C -1.96 0.46 0.18", "C 0.54 0.49 1.95", "C 1.78 0.46 -1.05", "Si 1.61 1.35 0.69", "Si -1.77 -1.48 0.23", "Si 1.34 -1.45 -1.26", "Si -1.35 1.28 -1.46", "Si -1.27 1.12 1.81", "Si 1.04 -1.38 1.87", "Si 0.80 1.24 -2.44", "C 1.18 3.11 0.34", "C 0.20 -1.99 -2.73"]}, "in_the_perfect_crystal": {"nearest_atoms": "4 C + 6 Si at 1.89–2.27 Å", "host_atoms_that_moved_over_0.3_bonds": 0, "Lowdin_charge_e": 0.79, "moment_added_to_the_cell_muB": 0.0, "charge_correction_eV": 0.07, "atoms": ["Li 0.00 0.00 0.00", "C -0.89 0.63 1.54", "C 0.00 -1.89 0.00", "C -0.89 0.63 -1.54", "C 1.78 0.63 0.00", "Si 0.92 1.31 1.60", "Si 0.92 1.31 -1.60", "Si -0.92 -1.31 1.60", "Si -0.92 -1.31 -1.60", "Si -1.85 1.31 0.00", "Si 1.85 -1.31 0.00"]}}, "run_times": ["r²SCAN relaxation of the host alone in the dipole's cell, with a search for lower electronic states, in our DFT code (896 atoms): 516 s on 32 vCPUs (AMD EPYC).", "a search of a defect's sites and shapes, with the learned potential PET-MAD, 2 runs (896 atoms): 393 to 743 s each on 16 vCPUs (AMD EPYC).", "r²SCAN relaxation of the defect in the dipole's cell, with a search for lower electronic states, in our DFT code, 17 runs (897 atoms): 32 to 112 s each on one H100.", "relaxations with a learned potential, and not DFT, 13 runs (897 atoms): 10 to 34 s each on one shared H100.", "HSE06 single point of the defect in the dipole's cell, with a search for lower electronic states, in our DFT code, 3 runs (897 atoms): 63 to 184 s each on one H100.", "HSE06 single point of the host alone in the dipole's cell, with a search for lower electronic states, in our DFT code (896 atoms): 58 s on one H200.", "r²SCAN relaxation of carriers that the clean core traps, in the dipole's cell, with a search for lower electronic states, in our DFT code, 2 runs (896 atoms): 600 to 648 s each on 32 vCPUs (AMD EPYC).", "HSE06 single point of carriers that the clean core traps, in the dipole's cell, with a search for lower electronic states, in our DFT code (896 atoms): 62 s on one H200.", "dielectric-dependent r²SCAN hybrid single point of the defect in the dipole's cell, with a search for lower electronic states, in our DFT code (897 atoms): 87 s on one H100.", "dielectric-dependent r²SCAN hybrid single point of the host alone in the dipole's cell, with a search for lower electronic states, in our DFT code (896 atoms): 86 s on one H100.", "r²SCAN relaxation of the host alone in the perfect supercell, with a search for lower electronic states, in our DFT code (896 atoms): 455 s on 32 vCPUs (AMD EPYC).", "r²SCAN relaxation of the defect in the perfect supercell, with a search for lower electronic states, in our DFT code, 6 runs (897 atoms): 31 to 66 s each on one H100.", "HSE06 single point of the defect in the perfect supercell, with a search for lower electronic states, in our DFT code (897 atoms): 63 s on one H100.", "HSE06 single point of the host alone in the perfect supercell, with a search for lower electronic states, in our DFT code (896 atoms): 61 s on one H200.", "dielectric-dependent r²SCAN hybrid single point of the defect in the perfect supercell, with a search for lower electronic states, in our DFT code (897 atoms): 86 s on one H100.", "dielectric-dependent r²SCAN hybrid single point of the host alone in the perfect supercell, with a search for lower electronic states, in our DFT code (896 atoms): 88 s on one H100."]}